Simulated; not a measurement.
{"formula": "SrGaAlS4", "space_group": "P4/nbm", "property": "point defect", "of": {"defect": "Si on Ga's site"}, "method": {"name": "DD-RSH-CAM supercell at one k-point, with the atoms held where r²SCAN left them after a search in PBEsol, and corrected for its size", "program": "VASP 6.6.1, with our DFT code for the band gap and the permittivities, and pydefect 0.10.1 for the correction", "known_error": "Seventeen donors' levels were 0.19 eV from measured ones on average, but the six deeper than 0.1 eV were 0.4 off and the worst 1.7."}, "notes": ["Charges from +1 to −1 were calculated, in a supercell of 56 atoms whose images lie 11.9 Å apart. There, at one mean-value k-point, away from Γ, VASP relaxed eight defect structures with PBEsol, and then, with r²SCAN, the best at each charge that the defect held. A relaxation stops, often at its first step in the second functional, once it is predicted to gain under 4 meV more in the first or 8 meV in the second, and that gain is counted. One that runs out of steps may have up to 50 meV left. The size correction (after Kumagai and Oba) uses a static permittivity of 7.9 to 9.5 by axis.", "Only the nearest neighbours are listed, so longer bonds may be left out.", "The remaining notes are on the crystal's structure and ground state.", "The gap in r²SCAN is typically 20 to 30% too narrow, by our tests."], "caution": "Some of these results are doubtful; see the notes after them.", "values": {"host_band_gap_eV": 4.66, "stable_charges": [1, -1], "further_charges_may_be_stable": true, "transition_levels": [{"charges": "+1/-1", "above_valence_band_eV": 4.15, "below_conduction_band_eV": 0.5}]}, "structure": {"origin_choice": 2, "cell": {"a": 7.487, "c": 5.948}, "sites": [["Sr", "2a", 0.25, 0.25, 0], ["Ga", "2d", 0.75, 0.25, 0.5], ["Al", "2c", 0.75, 0.25, 0], ["S", "8m", 0.0873, 0.9127, 0.2445]], "relaxed_in": "r²SCAN", "starting_structure": "a calculated one, made by putting other elements into a structure from the Materials Project or the Crystallography Open Database and relaxing it with the learned potential PET-OMat"}, "ground_state": {"method": "r²SCAN", "program": "our DFT code", "energy_above_hull_meV_per_atom": 21, "magnetic_order": "none"}, "notes_on_the_results": {"notes": ["VASP then ran DD-RSH-CAM on three of the defect's structures and on the perfect cell, with the atoms held. Those are the states that were stable in r²SCAN or might become so, and the hybrid hasn't tested any other charge. The valence-band top is the perfect cell's highest level, moved by r²SCAN's step from its k-point to the true top, and the gap of 4.7 eV is DD-RSH-CAM's by our DFT code. DD-RSH-CAM's share of exact exchange falls from 100% at short range to 22% at long range, which is the inverse of the crystal's electronic permittivity, and is half way between at 0.4 Å.", "As the Fermi level rises through the gap, the defect's charge goes from +1 to −1. (+1/−1) lies 4.15 eV above the valence-band top and 0.50 eV below the conduction-band bottom. It takes more than one electron at once (negative U), and there the charge 0 lies 0.18 eV higher.", "Counting from the valence-band top, the study from r²SCAN's energies, in HSE06's gap of 3.7 eV, has (+1/0) at 3.30 eV. That puts (+1/0) 0.44 eV below HSE06's conduction-band bottom. That study's energy at a charge of 0 isn't plain r²SCAN's, whose self-interaction tends to spread a carrier. The trapped electron's energy is taken from its orbital, as calculated in the same structure without that carrier. Not all of that study's levels are settled.", "At a charge of +1, it has 4 S at 2.14 Å, where Ga had 4 S at 2.30 Å. At a charge of −1, it has 4 S at 2.45 to 2.50 Å, where Ga had 4 S at 2.30 Å.", "With self-interaction taken out, the study in r²SCAN traps an electron 0.44 eV from the conduction-band bottom, at a charge of 0. Methods can differ by half an eV or more on such a carrier, even on one structure.", "No starting structure put a second electron into the first one's distortion, so a state with two may lie lower than any here, which would deepen its level or add one."]}, "run_times": {"this_property": ["Our DFT code, r²SCAN DFPT permittivity and Born charges with their ground state (14 atoms, 36 k-points, further k-points of its own for the field's response): 14 s on 16 vCPUs (AMD EPYC).", "Our DFT code, RPA@r²SCAN dielectric matrix at one q-point with its ground state (14 atoms, 2 k-points, 1,391 empty bands, 150 eV screening cutoff): 35 s on 16 vCPUs (AMD EPYC).", "Our DFT code, DD-RSH-CAM single point (14 atoms, 16 k-points): 26 s on 16 vCPUs (AMD EPYC).", "Our DFT code, DD-RSH-CAM's screened stand-in single point with band energies (14 atoms, 16 k-points, bands at 2 k-points): 43 s on 16 vCPUs (AMD EPYC).", "Our DFT code, r²SCAN single point (14 atoms, 36 k-points): 10 s on 4 vCPUs (AMD EPYC).", "Our DFT code, HSE06 single point with band energies (14 atoms, 16 k-points, bands at 2 k-points): 41 s on 16 vCPUs (AMD EPYC).", "Our DFT code, r²SCAN single point with band energies (14 atoms, 54 k-points, bands at 4 k-points): 9 s on 4 vCPUs (AMD EPYC).", "Our DFT code, r²SCAN DFPT Γ-point phonons, permittivity and Born charges with their ground state (14 atoms, 36 k-points, further k-points of its own for the field's response): 23 s on 16 vCPUs (AMD EPYC).", "pydefect, finite-size charge corrections, 16 runs: 2 to 3 s each on 4 vCPUs (Intel Xeon), summing to 34 s.", "Its runs, timed or not, include those on the perfect crystal, and the semilocal search for the defect's structures."]}}